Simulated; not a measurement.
{"formula": "ZnNi(CN)4", "space_group": "P4_2/mcm", "property": "surface energy and band edges", "of": {"face": "(1 1 0)", "terminations": ["ZnNi0.5C2N2 (out of ZnNiC2N2), with N at 1.56 Å and C at 2.40 Å beneath it as cut", "N, with C at 0.84 Å, 0.5 Ni (out of ZnNiC2N2) at 2.14 Å and C at 3.44 Å beneath it as cut"]}, "method": {"name": "r²SCAN on a slab", "program": "dft"}, "notes": ["The cut isn't flat, but goes round some atoms.", "The cut breaks 4.2 Zn–N (1.95 Å) bonds per nm², for the two new faces together.", "The slab's two sides differ, so its energy and stress are their means, and any pair of numbers is in the order of the terminations.", "The slab is bare and stoichiometric. A learned potential (PET-OMat) chose its cut.", "The remaining notes are on the crystal's structure and ground state.", "The gap in r²SCAN is typically 20 to 30% too narrow, by our tests."], "caution": "Some of these results are doubtful; see the notes after them.", "values": {"mean_surface_energy_J_per_m2": null, "ionisation_energy_eV": null, "electron_affinity_eV": null}, "structure": {"cell": {"a": 5.231, "c": 12.982}, "sites": [["Zn", "2b", 0, 0, 0.25], ["Ni", "2c", 0.5, 0.5, 0], ["C", "8o", 0.3242, 0.3242, 0.0989], ["N", "8o", 0.2108, 0.2108, 0.1603]], "relaxed_in": "r²SCAN", "starting_structure": "a calculated one from the Open Quantum Materials Database", "slab": {"atoms": 100, "thickness_A": 18.5, "surface_cell": {"a": 7.4, "b": 12.98, "gamma": 90.0}}}, "ground_state": {"method": "r²SCAN", "program": "dft", "energy_above_hull_meV_per_atom": 239, "magnetic_order": "none"}, "notes_on_the_results": {"notes": ["As cut, the slab seems to have an electric field inside, from a polar cut or from charge that passes between its sides, and it wasn't relaxed. Another termination of this face needn't have one. Such a field tilts a slab's levels, and makes its energy depend on its thickness. So its figures are unreliable, and none is given as a value."], "on_the_method": {"known_error": "None applies, since it gives no value."}}, "run_times": {"this_property": ["The learned potential PET-OMat, first guess at the structure, which DFT may not use (20 atoms): 9 s on 4 vCPUs (Intel Xeon).", "The learned potential PET-OMat, screening and relaxations of candidate slabs, 5 runs: from 3.0 min (at most 128 atoms, 1 face) to 15 min (at most 128 atoms, 12 faces) on 16 vCPUs (Intel Xeon), summing to 42 min.", "r²SCAN relaxation in a fixed cell, 7 runs (cell with vacuum): from 25 s (60 atoms, 4 k-points, 5 steps) to 11 min (200 atoms, 9 k-points, 9 steps) on 16 vCPUs (Intel Xeon), summing to 25 min.", "r²SCAN single point, 20 runs: from 20 s (120 atoms, 4 k-points, cell with vacuum) to 8.8 min (100 atoms, 40 k-points, cell with vacuum) on 16 vCPUs, summing to 53 min.", "r²SCAN single point, 4 runs: from 13 s (20 atoms, 42 k-points) to 45 s (20 atoms, 48 k-points) on 4 vCPUs (Intel Xeon), summing to 1.9 min.", "r²SCAN single point with band energies, 3 runs (cell with vacuum): from 2.0 min (120 atoms, 4 k-points, bands at 10 k-points) to 20 min (200 atoms, 16 k-points, bands at 14 k-points) on 16 vCPUs (Intel Xeon), summing to 25 min.", "r²SCAN single point with band energies, 2 runs (20 atoms, bands at 1 k-point): 8 s (16 k-points) and 21 s (18 k-points) on 4 vCPUs (Intel Xeon).", "HSE06 single point with band energies (20 atoms, 16 k-points, bands at 2 k-points): 19 s on 16 vCPUs (Intel Xeon).", "HSE06 single point, 3 runs (cell with vacuum): from 2.0 min (60 atoms, 3 k-points) to 20 min (120 atoms, 4 k-points) on 16 vCPUs (Intel Xeon), summing to 25 min.", "Together these used 45 vCPU-hours.", "These runs were for 7 cuts of its faces together."]}}